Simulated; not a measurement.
{"formula": "TeF6", "space_group": "Pnma", "property": "refractive index and optical absorption", "method": {"name": "r²SCAN+rVV10 by independent particles, moved to HSE06's gap, without excitons, local fields, phonons or spin–orbit coupling", "program": "dft", "known_error": "In our tests on three crystals of molecules or rare-gas atoms the refractive index was 6 to 9% too high, partly because their relaxed cells are denser than the measured ones."}, "notes": ["If p, d or f levels of Te form a band edge, spin–orbit coupling mixes them, which can brighten a weak or forbidden transition, though not one that parity forbids.", "The onsets rest on HSE06's gap, which is too narrow in such crystals, and leave out excitons, which lower a real edge and so take back much of that error, or reverse it. In our two tests, that gap lay 0.3 and 0.4 eV above the measured edge of absorption.", "The remaining notes are on the crystal's structure and ground state.", "In a crystal of molecules, the gap in r²SCAN+rVV10 was typically 35 to 45% narrower than by G₀W₀ in our tests."], "structure": {"cell": {"a": 9.298, "b": 8.451, "c": 4.897}, "sites": [["Te", "4c", 0.1268, 0.25, 0.0902], ["F", "4c", 0.0084, 0.25, 0.7903], ["F", "4c", 0.2445, 0.25, 0.3916], ["F", "8d", 0.0152, 0.0964, 0.2496], ["F", "8d", 0.239, 0.0967, 0.9325]], "relaxed_in": "r²SCAN+rVV10", "starting_structure": "a calculated one from the Materials Project"}, "values": {"refractive_index_at_long_wavelengths": 1.46, "electronic_permittivity": 2.12, "refractive_index_at_589_nm": 1.46, "birefringence_at_long_wavelengths": 0.0, "birefringence_at_589_nm": 0.0, "abbe_number": 82, "onset_of_direct_absorption_at_1_per_μm_eV": 7.56, "onset_above_band_gap_eV": 0.4, "onset_of_direct_absorption_at_10_per_μm_eV": 7.81, "direct_absorption_at_589_nm_per_μm": 0, "efficiency_of_an_ideal_solar_cell_0.5_μm_thick_by_direct_absorption_percent": 0.0}, "ground_state": {"method": "r²SCAN+rVV10", "program": "dft", "energy_above_hull_meV_per_atom": 0, "magnetic_order": "none"}, "notes_on_the_results": {"notes": ["Every transition is moved up by 1.56 eV, which makes the least direct gap 7.16 eV, as in HSE06. That is also its band gap.", "The transition across r²SCAN+rVV10's least direct gap, at Γ, is forbidden or nearly so: its Kane energy 2|p|²/m is under 0.01 eV. The first transition at that point whose mean Kane energy is 1 eV or more lies 0.55 eV higher.", "Direct absorption that is under 1 per μm, but can still matter in a thick piece, begins at the least direct gap of 7.16 eV.", "The polarisations' onsets lie close together: their spread, from where one reaches 1 per μm to where all do, is 0.02 eV.", "Up to 14 eV, the mean ε₂, smoothed, has peaks of 1.9 at 8.7 eV, 5.3 at 12.2 eV and 2.4 at 13.7 eV."]}, "run_times": {"this_property": ["HSE06 single point (28 atoms, 16 k-points): 43 s on 16 vCPUs (AMD EPYC).", "r²SCAN+rVV10 single point with independent-particle optics, 2 runs (28 atoms, 54 k-points): 14 s (1 k-point for the optics, 57 empty bands) and 90 s (89 empty bands) on 16 vCPUs.", "Together these used 39 vCPU-minutes."]}}